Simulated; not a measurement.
{"formula": "CaTiTeO6", "space_group": "P312", "property": "Seebeck coefficient against doping and temperature", "of": {"carriers": "electrons"}, "method": {"name": "Boltzmann equation at a constant relaxation time, on HSE06's bands with spin–orbit coupling, as our own script fitted them to its levels and r²SCAN's", "program": "The DFT code and BoltzTraP2 26.3.1", "known_error": "In our only tests with gaps over 1 eV in r²SCAN, on three oxides and TiCoSb, whose gaps reach 2.2 eV, it fell short of all 14 measured coefficients, typically by a third."}, "notes": ["BoltzTraP2 interpolated the bands from 61 k-points that symmetry leaves distinct, and misses further points near the edges by about 2 meV.", "Each mass is that of one parabolic band with as many electrons and the same conductivity or Seebeck coefficient.", "The values without an axis are for grains of all orientations side by side.", "While one sign of carrier conducts, the coefficient depends on how the relaxation time changes with energy, and not on its length. The second set of values has scattering in proportion to the density of states, which in doped crystals missed measurements by more, nearly always falling short, and sometimes had the wrong sign.", "The highest power factor is sought among the dopings of 10¹⁷ to 10²¹ per cm³ that give the coefficient the carriers' own sign, and leave the Fermi level within 0.5 eV of the gap.", "Doping only moves the Fermi level in the static crystal's bands, which is crude at 10²¹ per cm³. Phonon drag and polarons are left out, and whether the crystal can be so doped or so heated isn't calculated.", "The remaining notes are on the crystal's structure and ground state.", "In a wide-gap oxide of Ti, V, Nb, Ta, Mo or W, the gap in r²SCAN is typically 0 to 15% below the measured edge of absorption, by our tests."], "structure": {"cell": {"a": 5.16, "c": 5.007}, "sites": [["Ca", "1a", 0, 0, 0], ["Ti", "1d", "1/3", "2/3", 0.5], ["Te", "1f", "2/3", "1/3", 0.5], ["O", "6l", 0.3758, 0.0061, 0.7131]], "relaxed_in": "r²SCAN", "starting_structure": "a calculated one, made by putting other elements into a structure from the Materials Project or the Crystallography Open Database and relaxing it with the learned potential PET-OMat"}, "values": {"net_doping_per_cm3": [1e+18, 1e+19, 1e+20, 1e+21], "seebeck_coefficient_microvolt_per_K": {"300 K": [-486, -291, -121, -36], "600 K": [-584, -387, -201, -65], "900 K": [-642, -445, -252, -89]}, "seebeck_coefficient_with_scattering_by_density_of_states_microvolt_per_K": {"300 K": [-428, -236, -75, -4], "600 K": [-519, -322, -137, -12], "900 K": [-573, -375, -184, -28]}, "seebeck_coefficient_by_axis_microvolt_per_K": {"a": {"300 K": [-487, -292, -122, -39], "600 K": [-587, -390, -204, -68], "900 K": [-646, -448, -256, -92]}, "c": {"300 K": [-479, -284, -111, 0], "600 K": [-563, -366, -176, -18], "900 K": [-610, -412, -217, -46]}}, "conductivity_over_relaxation_time_1e18_per_ohm_m_s": {"300 K": [0.032, 0.32, 3.0, 20], "600 K": [0.028, 0.28, 2.7, 18], "900 K": [0.024, 0.24, 2.3, 16]}, "conductivity_over_relaxation_time_by_axis_1e18_per_ohm_m_s": {"a": {"300 K": [0.043, 0.42, 4.0, 28], "600 K": [0.038, 0.38, 3.6, 26], "900 K": [0.032, 0.32, 3.1, 22]}, "c": {"300 K": [0.012, 0.12, 1.0, 4.0], "600 K": [0.0093, 0.092, 0.84, 3.6], "900 K": [0.0069, 0.068, 0.63, 3.1]}}, "fermi_level_above_the_conduction_band_bottom_eV": {"300 K": [-0.08, -0.02, 0.07, 0.28], "600 K": [-0.22, -0.1, 0.04, 0.27], "900 K": [-0.39, -0.21, -0.02, 0.24]}, "conductivity_mass_in_electron_masses": {"300 K": [0.87, 0.88, 0.94, 1.4], "600 K": [1.0, 1.0, 1.1, 1.5], "900 K": [1.2, 1.2, 1.2, 1.8]}, "seebeck_mass_in_electron_masses": {"300 K": [0.95, 0.95, 0.98, 1.2], "600 K": [1.0, 1.0, 1.0, 1.1], "900 K": [1.1, 1.1, 1.1, 1.0]}, "highest_power_factor_over_relaxation_time_1e10_W_per_m_K2_s": {"300 K": 4.4, "600 K": 12, "900 K": 18}, "doping_at_that_power_factor_per_cm3": {"300 K": 9e+19, "600 K": 2e+20, "900 K": 3e+20}, "seebeck_coefficient_at_that_power_factor_microvolt_per_K": {"300 K": -130, "600 K": -140, "900 K": -162}, "gap_of_these_bands_eV": 4.3}, "ground_state": {"method": "r²SCAN", "program": "dft", "energy_above_hull_meV_per_atom": 0, "magnetic_order": "none"}, "notes_on_the_results": {"notes": ["The bands are r²SCAN's, corrected by a fit to HSE06's own levels at 45 k-points. Near the edges the fit misses a point that is left out of it by about 4 meV, on average.", "The bands have a gap of 4.30 eV, against a gap of 3.09 eV in r²SCAN with spin–orbit coupling.", "Within 0.3 eV of their bottom, the conduction bands have minima at Γ (one valley)."]}, "run_times": {"this_property": ["r²SCAN+SOC single point with band energies, 2 runs (9 atoms, 96 k-points): 13 s (bands at 52 k-points) and 13 s (bands at 49 k-points) on 16 vCPUs (AMD EPYC).", "r²SCAN+SOC single point with band energies, 2 runs (9 atoms, 96 k-points): 13 s (bands at 4 k-points) and 21 s (bands at 13 k-points) on 4 vCPUs (AMD EPYC).", "Gaussian-process model of a hybrid's correction to the bands, 3 runs: 1 to 3 s each on 4 vCPUs (AMD EPYC), summing to 6 s.", "HSE06+SOC single point with band energies, 2 runs (9 atoms, 4×4×4 k-mesh, light settings): 1.9 min (bands at 14 k-points) and 2.4 min (bands at 18 k-points) on 16 vCPUs (AMD EPYC).", "BoltzTraP2, band interpolation and Boltzmann transport (9 atoms, 18 bands, 61 irreducible k-points): 8 s on 4 vCPUs (AMD EPYC).", "BoltzTraP2, band interpolation and search for valleys (9 atoms, 18 bands, 61 irreducible k-points): 2 s on 4 vCPUs (AMD EPYC).", "Together these used 78 vCPU-minutes."]}}